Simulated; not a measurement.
{"formula": "Y2PtSn4", "space_group": "Amm2", "property": "electric field gradients and quadrupole couplings", "method": {"name": "r²SCAN", "program": "dft", "known_error": "These runs use's own PAW data, which differ from the ground state's."}, "notes": ["The gradients are for atoms at rest. Vzz is the tensor's principal value of largest size. A site's number counts its element's sites in the structure's order.", "Spin–orbit coupling is left out, which can move the gradients at and beside Pt and Sn. In our tests it moved some heavy elements' by next to nothing, and Bi's in Bi₂Se₃ by over half.", "We haven't compared a gradient at Pt with measurement, so the known error doesn't cover it.", "The remaining notes are on the crystal's structure and ground state.", "r²SCAN puts grey tin, the reference for Sn, about 0.1 eV per atom too far below white tin, the metal (against the real difference in Mehl et al., arXiv:2010.07168). So a metal's formation energy can be about 0.1 eV too high for each Sn atom, as our fit to measured intermetallics also finds, with a wide scatter. That changes its energy above the hull only where elemental Sn is a competing phase."], "caution": "Some of these results are doubtful; see the notes after them.", "values": {"sites": {"Y1": {"Vzz_1e21_V_per_m2": 2.56, "asymmetry": 0.82}, "Y2": {"Vzz_1e21_V_per_m2": 4.15, "asymmetry": 0.26}, "Pt": {"Vzz_1e21_V_per_m2": -1.35, "asymmetry": 0.87, "Vzz_axis": "along a"}, "Sn1": {"Vzz_1e21_V_per_m2": -18.2, "asymmetry": 0.97}, "Sn2": {"Vzz_1e21_V_per_m2": 4.24, "asymmetry": 0.03}, "Sn3": {"Vzz_1e21_V_per_m2": -16.5, "asymmetry": 0.91}, "Sn4": {"Vzz_1e21_V_per_m2": 17.7, "asymmetry": 0.99}}}, "structure": {"cell": {"a": 4.356, "b": 4.32, "c": 18.661}, "sites": [["Y", "2a", 0, 0, 0], ["Y", "2b", 0.5, 0, 0.2178], ["Pt", "2a", 0, 0, 0.7815], ["Sn", "2a", 0, 0, 0.37], ["Sn", "2a", 0, 0, 0.644], ["Sn", "2b", 0.5, 0, 0.5453], ["Sn", "2b", 0.5, 0, 0.8681]], "relaxed_in": "r²SCAN", "starting_structure": "a guess, made by putting other elements into a known structure and scaling its cell"}, "ground_state": {"method": "r²SCAN", "program": "dft", "energy_above_hull_meV_per_atom": 101, "magnetic_order": "none"}, "notes_on_the_results": {"notes": ["At Pt, a coarser mesh of k-points changes the gradient by 7%.", "By Löwdin's projections in the DFT code, Pt's d orbitals hold 9.10 electrons, and dxy + dx²−y² − (dxz + dyz)/2 − dz² is +0.02, with z along the axis of Vzz. These counts move charge from anions to cations, so they compare only between sites with like neighbours, and to about 0.03 electron. A positive imbalance makes Vzz more positive, but uneven p orbitals, which aren't counted, often outweigh it.", "The gradient at Pt is what is left of large parts that cancel.", "At Y1, Y2, Sn1, Sn2, Sn3 and Sn4, a coarser mesh of k-points may change the gradient by up to a quarter, or by 0.04 × 10²¹ V/m² where it is small.", "Where the asymmetry is near 1, Vzz's sign and axis say little."]}, "run_times": {"this_property": ["r²SCAN single point with electric field gradients (7 atoms, 2,560 k-points): 62 s on 4 vCPUs (AMD EPYC).", "r²SCAN single point with electric field gradients on a coarser k-mesh as a check (7 atoms, 1,200 k-points): 2.5 min on 4 vCPUs (Intel Xeon).", "r²SCAN single point (7 atoms, 560 k-points): 40 s on 4 vCPUs (AMD EPYC).", "Together these used 17 vCPU-minutes."]}}